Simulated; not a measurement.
{"formula": "AgFe2S3", "space_group": "P2_1/c", "property": "relaxed structure and formation energy", "method": {"name": "r²SCAN", "program": "dft", "known_error": "On compounds other than oxides and halides in our tests, it missed measured formation enthalpies by 0.06 eV per atom and volumes by 1.6% on average. Its competing phases and elements may have used one too. Put on one zero, their energies agreed within 0.13 meV per atom in nine of ten, but about one magnetic run in fifty ended in another state."}, "notes": ["The hull is built from a list of measured and predicted phases of these elements, in the same method. Most of those were relaxed by a learned potential and then loosely by DFT, which in a few left the potential's cell as it was.", "In our tests the cohesive energies of 22 transition metals missed by 0.4 eV per atom on average, and a compound carries its elements' errors in proportion.", "A label such as Fe1 counts that element's sites, in the structure's order.", "r²SCAN's large moments can open a gap in a chalcogenide or pnictide of Fe, Co or Ni that is really a metal, as FeSe is, though a real gap may also be over twice as wide.", "r²SCAN can choose the wrong magnetic order, or give one to a crystal that really has none."], "values": {"formation_energy_eV_per_atom": -0.503, "energy_above_hull_meV_per_atom": 0, "cohesive_energy_eV_per_atom": 4.01, "band_gap_eV": 0.95, "gap_is_direct": true, "least_direct_gap_eV": 0.95, "density_g_per_cm3": 4.23, "volume_Å3_per_atom": 20.65, "magnetic_order": "antiferromagnetic", "kind_of_order_is_decided_in_this_method": true, "net_moment_μB_per_formula_unit": 0.0, "dimensions_of_bonding": 3, "is_polar": false, "nearest_neighbours_Å": {"Fe–S": 2.23, "Ag–S": 2.5}, "neighbours": {"Ag": "4 S (1 at 2.50, 1 at 2.53 and 2 at 2.56 Å) [AgS₄ tetrahedron, angles 106 to 115°]", "Fe1": "4 S at 2.24 to 2.30 Å and 2 Fe at 2.68 and 2.81 Å [FeS₄ tetrahedron, angles 104 to 113°]", "Fe2": "4 S (1 at 2.23, 1 at 2.26 and 2 at 2.29 Å) and 1 Fe at 2.68 Å [FeS₄ tetrahedron, angles 106 to 113°]", "S1": "3 Fe (1 at 2.25, 1 at 2.29 and 1 at 2.30 Å) and 1 Ag at 2.56 Å", "S2": "2 Fe at 2.23 and 2.24 Å (120° apart) and 2 Ag at 2.50 and 2.53 Å", "S3": "3 Fe (1 at 2.26, 1 at 2.28 and 1 at 2.29 Å) and 1 Ag at 2.56 Å"}, "shortest_distances_of_other_pairs_Å": {"Ag–Fe": 3.8, "Ag–Ag": 3.89}, "lowest_mixture_of_other_formulas": [{"formula": "AgFeS2", "space_group": "I-42d", "share_of_atoms": 0.667, "formation_energy_eV_per_atom": -0.443, "structure_is_from": "the Materials Project"}, {"formula": "FeS", "space_group": "P4/nmm", "share_of_atoms": 0.333, "formation_energy_eV_per_atom": -0.55, "structure_is_from": "the Materials Project"}], "energy_above_that_mixture_meV_per_atom": -25}, "measured": ["Measured at an unlisted temperature: a = 6.690 Å, b = 6.452 Å, c = 13.237 Å and β = 120.12° (Yang et al., American Mineralogist, 2009; COD 9013697). The relaxed volume is 0.3% larger. In the measured cell, the relaxed fractional coordinates put every atom within 0.10 Å of its measured place.", "Measured on AgFe2S3 (argentopyrite): density 4.269 g/cm³ (298 K, X-ray cell volume).", "Measured on AgFe2S3 (argentopyrite, Pmmn): density 4.25 g/cm³.", "Measured: volume 20.59 Å³/atom (diffraction)."], "structure": {"cell": {"a": 6.657, "b": 6.54, "c": 13.226, "beta": 120.6}, "sites": [["Ag", "4e", 0.1616, 0.114, 0.3299], ["Fe", "4e", 0.1771, 0.6233, 0.5045], ["Fe", "4e", 0.5037, 0.6286, 0.3326], ["S", "4e", 0.1543, 0.2275, 0.0047], ["S", "4e", 0.206, 0.7336, 0.3521], ["S", "4e", 0.4963, 0.7213, 0.6768]], "relaxed_in": "r²SCAN", "before_relaxation": {"source": "a measured one from the Crystallography Open Database", "space_group": "P2_1/c", "cell": {"a": 6.69, "b": 6.452, "c": 13.237, "beta": 120.12}, "sites": [["Ag", "4e", 0.1674, 0.1151, 0.3354], ["Fe", "4e", 0.1712, 0.6248, 0.4999], ["Fe", "4e", 0.4982, 0.6251, 0.3289], ["S", "4e", 0.1606, 0.2325, 0.0108], ["S", "4e", 0.1989, 0.729, 0.3466], ["S", "4e", 0.4866, 0.7312, 0.6705]]}}, "notes_on_the_results": {"notes": ["DFT reaches this structure both by itself and after a learned potential has taken the relaxation's first steps. No distortion of lower symmetry was looked for, except any that an order of spins or orbitals brings, so the crystal may be unstable against one.", "Through its 4 S, Ag shares corners with 2 Ag (Ag–S–Ag 101°) and 10 Fe. Through its 4 S, Fe1 shares edges with 2 Fe, and corners with 5 Ag and 3 Fe (Fe–S–Fe 116 to 128°). Through its 4 S, Fe2 shares an edge with 1 Fe, and corners with 5 Ag and 5 Fe (Fe–S–Fe 116 to 128°).", "The formation energy is relative to fcc Ag, ferromagnetic bcc Fe and orthorhombic S₈.", "Another structure of this formula, a measured one (COD 9009340) in space group Cmce, lies 6 meV per atom above the crystal.", "The band gap is direct, at the zone-boundary point k = (0.5, 0, −1). Here k is in the reciprocal axes of the conventional cell."]}, "run_times": {"relaxation_and_ground_state": ["The learned potential PET-OMat, first guess at the structure, which DFT may not use (24 atoms): 10 s on 4 vCPUs (AMD EPYC).", "r²SCAN single point, 58 runs: from 15 s (24 atoms, 24 k-points, spin-polarised) to 2.0 min (24 atoms, 90 k-points, spin-polarised, light settings) on 16 vCPUs (AMD EPYC), summing to 60 min.", "r²SCAN single point (24 atoms, 18 k-points, spin-polarised): 28 s on 4 vCPUs (AMD EPYC).", "r²SCAN relaxation, 5 runs (24 atoms, spin-polarised): from 32 s (36 k-points, 5 steps) to 97 s (90 k-points, 11 steps) on 16 vCPUs (AMD EPYC), summing to 4.5 min.", "r²SCAN single point, 2 runs (24 atoms, 90 k-points, spin-polarised, light settings): 43 to 45 s each on 16 vCPUs (AMD EPYC).", "r²SCAN single point with band energies, 3 runs (24 atoms, 72 k-points, spin-polarised): from 60 s (bands at 17 k-points) to 2.0 min (bands at 93 k-points) on 16 vCPUs (AMD EPYC), summing to 4.3 min.", "Together these used 19 vCPU-hours."]}}